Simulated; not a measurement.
{"formula": "MgSiP2", "space_group": "I-42d", "property": "pair of antisites", "of": {"defect": "Mg and Si on each other's sites", "charge": 0}, "method": {"name": "r²SCAN supercell, relaxed in a fixed cell", "program": "dft", "known_error": "It wasn't checked against measurement; in seven tests a larger cell changed it by up to 0.34 eV, and may change it by more where the two atoms aren't neighbours or leave their sites."}, "notes": ["Two nearby atoms of unlike elements, from among Mg and Si, were exchanged in a supercell of 64 atoms that repeats every 11.4 Å, and all atoms were relaxed in the fixed cell.", "Only the neutral defect was calculated, though in a crystal with a gap a charged one may cost less.", "The remaining notes are on the crystal's structure and ground state.", "The gap in r²SCAN is typically 20 to 30% too narrow, by our tests."], "structure": {"cell": {"a": 5.721, "c": 10.195}, "sites": [["Mg", "4a", 0, 0, 0], ["Si", "4b", 0, 0, 0.5], ["P", "8d", 0.2927, 0.25, 0.125]], "relaxed_in": "r²SCAN", "starting_structure": "a calculated one from the Open Quantum Materials Database"}, "values": {"energy_to_exchange_two_nearby_atoms_eV": 2.08}, "ground_state": {"method": "r²SCAN", "program": "dft", "energy_above_hull_meV_per_atom": 0, "magnetic_order": "none"}, "notes_on_the_results": {"notes": ["The cheapest pair is Mg–Si (4.05 Å), whose exchange takes 2.08 eV.", "The mean distance to the atoms that were nearest to each site goes from 2.54 to 2.33 Å with Si on Mg's site and from 2.25 to 2.46 Å with Mg on Si's site.", "The crystal's gap in r²SCAN is 1.62 eV, and the swap leaves no level deep in it, and no free electrons or holes. Its filled levels lie up to about 0.2 eV above the valence band.", "A learned potential (PET-OMat) gave DFT its first guesses, and found no other low minimum by pushing the atoms around this pair, leaving aside any in which it goes back. Also relaxed: Mg–Si (3.83 Å), 0.21 eV higher."]}, "run_times": {"this_property": ["The learned potential PET-OMat, relaxations of a supercell with an antisite pair (64 atoms, 2 defect positions): 21 s on 16 vCPUs (AMD EPYC).", "r²SCAN relaxation in a fixed cell, 3 runs (64 atoms, 9 k-points, 4 steps): 56 to 81 s each on 16 vCPUs (AMD EPYC), summing to 3.3 min.", "r²SCAN single point, 5 runs (64 atoms): from 53 s (16 k-points) to 2.7 min (9 k-points, spin-polarised) on 16 vCPUs (AMD EPYC), summing to 7.3 min.", "r²SCAN single point, 2 runs (8 atoms): 4 s (128 k-points) and 5 s (72 k-points) on 4 vCPUs (AMD EPYC).", "Together these used 2.9 vCPU-hours.", "Its runs, timed or not, include those on the perfect crystal."]}}